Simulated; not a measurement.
{"formula": "Sc3Ag2Zn4", "space_group": "C2/m", "property": "optical response and colour of a metal", "method": {"name": "r²SCAN", "program": "dft", "known_error": "In our tests on 21 metals, its reflectance near 633 nm missed the measured one by 4 percentage points in the median, but by 19 to 28 in copper, TiN and AuAl₂, and in an earlier test by 38 in VN."}, "notes": ["The spectrum is that of independent particles, without local fields or spin–orbit coupling. The free electrons' damping isn't calculated, but taken as 0.1 eV. The transitions between bands are smeared by 0.1 eV, and their lifetimes, which would smooth peaks and dips, are left out.", "A reflectance is a flat surface's at normal incidence, and the colour is that of its mirror reflection in daylight. They and ε are means over polarisations. The film is free-standing and has that mean ε, and the sunlight is AM1.5G. The sphere is far smaller than the wavelength, and a value for a range is a mean over photon energy.", "r²SCAN puts the filled d bands of Ag too high, so any transitions from them begin too low, in a true metal by some tenths of an eV.", "The lowest plasmon is taken as the first energy at which ε₁ rises through zero with an ε₂ under 2, or under 5 if that zero is sharp. The strongest peak of energy loss can lie far higher. Over 8 eV ε₁ often grazes zero, so the plasmon can be many eV wide, and another zero could have counted. Its energy hasn't been tested against measurement."], "structure": {"cell": {"a": 9.915, "b": 4.431, "c": 8.306, "beta": 118.7}, "sites": [["Sc", "2a", 0, 0, 0], ["Sc", "4i", 0.332, 0, 0.3346], ["Ag", "4i", 0.3914, 0, 0.7264], ["Zn", "4i", 0.0516, 0, 0.3904], ["Zn", "4i", 0.2761, 0, 0.949]], "relaxed_in": "r²SCAN", "starting_structure": "a calculated one from the Alexandria database"}, "values": {"unscreened_plasma_energy_of_free_electrons_eV": 4.5, "least_unscreened_plasma_energy_over_polarisations_eV": 3.65, "polarisation_of_plasmon_and_onset": "in the direction in which the crystal conducts best", "lowest_plasmon_eV": 12.34, "interband_onset_eV": null, "reflectance_percent": {"450 nm": 48, "550 nm": 49, "633 nm": 58, "650 nm": 60}, "permittivity_at_633_nm": {"ε1": -6.8, "ε2": 12}, "interband_ε2": {"0.5 eV": 77, "0.75 eV": 51, "1 eV": 26, "1.25 eV": 19, "1.5 eV": 20, "2 eV": 11, "3 eV": 7.6, "5 eV": 8.8}, "plasmonic_quality_−ε1/ε2_at_633_nm": 0.57, "colour_CIELAB": {"L*": 77, "a*": 4, "b*": 3, "C*": 5}, "sunlight_absorbed_by_an_opaque_piece_percent": 37, "daylight_through_a_10_nm_film_percent": 38, "width_of_hyperbolic_range_eV": 0.0, "absorption_of_a_small_sphere_in_water_um2_per_um3": {"400 to 700 nm": 25, "700 to 1350 nm": 5.9}, "mean_interband_ε2_from_800_to_2500_nm": 35}, "ground_state": {"method": "r²SCAN", "program": "dft", "energy_above_hull_meV_per_atom": 47, "magnetic_order": "none"}, "notes_on_the_results": {"notes": ["The free electrons' plasma energy is 4.50 eV (5.6 at 49° from a, 4.0 along b and 3.6 at 20° from c). The plasmon is given for light polarised in the direction in which the crystal conducts best. That polarisation's ε₁ first rises through zero at 3.56 eV, but with an ε₂ of 6.4 that is too damped to count as a plasmon. The lowest zero that is sharp, or has little loss, is the plasmon at 12.34 eV.", "Up to 8 eV, the mean ε₂ of the transitions between bands has a local peak of 11 at 4.7 eV. For light polarised in the direction in which the crystal conducts best, the ε₂ of the transitions between bands is already over 1 at 0.3 eV, the lowest energy that is looked at, so no onset is given. A clear window, in which it stays under 1 just above the plasmon, is looked for only where the plasmon lies under 5 eV.", "At 633 nm, by axis, ε is −11 + 17i at 49° from a, −4.9 + 9.7i along b and −4.5 + 8.4i at 21° from c. Depending on the polarisation, the reflectance runs from 54 to 66%, a contrast of 12 points.", "Between 0.5 and 5 eV, a small sphere of it in water absorbs with its most prominent peak at 3.15 eV, where its cross-section for each volume is 43 μm² per μm³ and ε is −2.5 + 5.3i for the polarisation that absorbs most. By 5 eV that cross-section has risen further, to 60. The sphere's plasmon needs ε₁ near −3.5 and a small ε₂.", "From 2.23 eV to 3.55 eV, ε₁ is negative for one polarisation and positive for another, and that is the widest of several such stretches. But to count as hyperbolic it has to be larger in size than ε₂ in both, and no such range is 0.05 eV wide. Within that stretch it comes nearest at 3.36 eV, where ε is −1.0 + 5.8i at 49° from a and 1.2 + 7.7i at 21° from c."]}, "run_times": {"this_property": ["r²SCAN single point with independent-particle optics (9 atoms, 400 k-points, 200-point k-mesh for the optics, 124 bands, k·p interpolation between the k-points): 2.1 min on 4 vCPUs (AMD EPYC)."]}}